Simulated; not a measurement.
{"formula": "LaPdPtIn", "space_group": "P-6m2", "property": "electric field gradients and quadrupole couplings", "method": {"name": "r²SCAN", "program": "our DFT code", "known_error": "These runs use's own PAW data, which differ from the ground state's."}, "notes": ["The gradients are for atoms at rest. Vzz is the tensor's principal value of largest size. A coupling is the size of eQVzz/h, for the isotope's tabulated quadrupole moment Q (Stone, IAEA, INDC(NDS)-0833, 2021). A site's number counts its element's sites in the structure's order.", "Spin–orbit coupling is left out, which can move the gradients at and beside Pt and In. In our tests it moved some heavy elements' by next to nothing, and Bi's in Bi₂Se₃ by over half.", "We haven't compared a gradient at Pt with measurement, so the known error doesn't cover it."], "caution": "Some of these results are doubtful; see the notes after them.", "values": {"sites": {"La1": {"Vzz_1e21_V_per_m2": -8.25, "asymmetry": 0.0, "isotope": "139La", "quadrupole_coupling_size_MHz": 41.1, "highest_NQR_line_MHz": 8.8}, "La2": {"Vzz_1e21_V_per_m2": -9.3, "asymmetry": 0.0, "isotope": "139La", "quadrupole_coupling_size_MHz": 46.3, "highest_NQR_line_MHz": 9.93}, "Pd": {"Vzz_1e21_V_per_m2": 1.72, "asymmetry": 0.0, "isotope": "105Pd", "quadrupole_coupling_size_MHz": 27.5, "highest_NQR_line_MHz": 8.25}, "Pt": {"Vzz_1e21_V_per_m2": 15.4, "asymmetry": 0.0, "Vzz_axis": "along c (towards a neighbouring La)"}, "In": {"Vzz_1e21_V_per_m2": 18.3, "asymmetry": 0.0, "isotope": "115In", "quadrupole_coupling_size_MHz": 342, "highest_NQR_line_MHz": 56.9}}}, "structure": {"cell": {"a": 4.644, "c": 9.462}, "sites": [["La", "1a", 0, 0, 0], ["La", "1d", "1/3", "2/3", 0.5], ["Pd", "2g", 0, 0, 0.3331], ["Pt", "2h", "1/3", "2/3", 0.1786], ["In", "2i", "2/3", "1/3", 0.2484]], "relaxed_in": "r²SCAN", "starting_structure": "a calculated one from the Open Quantum Materials Database"}, "ground_state": {"method": "r²SCAN", "program": "our DFT code", "energy_above_hull_meV_per_atom": 13, "magnetic_order": "none"}, "notes_on_the_results": {"notes": ["By Löwdin's projections in our DFT code, Pt's d orbitals hold 9.06 electrons, and dxy + dx²−y² − (dxz + dyz)/2 − dz² is −0.06, with z along the axis of Vzz. These counts move charge from anions to cations, so they compare only between sites with like neighbours, and to about 0.03 electron. A positive imbalance makes Vzz more positive, but uneven p orbitals, which aren't counted, often outweigh it.", "The gradient at Pd and Pt is what is left of large parts that cancel. In our repeats of gradients over 0.3 × 10²¹ V/m² that passed our other checks, our DFT code's and VASP's sizes differed by over a quarter at 3 of 36 sites of Pd.", "At La1, La2, Pd and In, a coarser mesh of k-points may change the gradient by up to a quarter, or by 0.04 × 10²¹ V/m² where it is small."]}, "run_times": {"this_property": ["Our DFT code, r²SCAN single point with electric field gradients (8 atoms, 2,700 k-points): 4.8 min on 4 vCPUs (Intel Xeon).", "Our DFT code, r²SCAN single point with electric field gradients on a coarser k-mesh as a check (8 atoms, 1,372 k-points): 70 s on 4 vCPUs (Intel Xeon).", "Our DFT code, r²SCAN single point (8 atoms, 726 k-points): 35 s on 4 vCPUs (AMD EPYC).", "Together these used 26 vCPU-minutes."]}}